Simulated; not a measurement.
{"formula": "C15H13BrO5S", "space_group": "P-1", "property": "spin–orbit splittings at the band edges", "method": {"name": "r²SCAN with spin–orbit coupling", "program": "dft", "known_error": "In our tests on 11 semiconductors with no atom heavier than tellurium, r²SCAN's split-off energies were typically 5% under the measured ones (in Carrier and Wei, arXiv:cond-mat/0403409), while its gaps are usually too narrow, and its spin splittings have had only one test against measurement (Sakano et al., arXiv:1205.3005)."}, "notes": ["The bands, and so the gap, were made self-consistent with spin–orbit coupling, with no atom moved.", "The crystal has an inversion, which with time reversal keeps every level twofold, so no band's spins are split.", "Coordinates of k are in the reciprocal axes of the conventional cell.", "The remaining notes are on the crystal's structure and ground state.", "In a crystal of molecules, the gap in r²SCAN+rVV10 was typically 35 to 45% narrower than by G₀W₀ in our tests."], "values": {"r²SCAN_gap_without_the_coupling_eV": 2.59, "r²SCAN_gap_with_the_coupling_eV": 2.58, "valence_top_at": "zone-boundary point k = (0, 0.5, 0)", "conduction_bottom_at": "Γ", "valence_spin_splitting_meV": 0, "valence_spin_splitting_coefficient_α_eV_Å": 0, "conduction_spin_splitting_meV": 0, "conduction_spin_splitting_coefficient_α_eV_Å": 0}, "structure": {"cell": {"a": 7.539, "b": 8.887, "c": 11.283, "alpha": 72.82, "beta": 89.54, "gamma": 79.66}, "sites": [["C", "2i", 0.0063, 0.3324, 0.1086], ["C", "2i", 0.1025, 0.8348, 0.7127], ["C", "2i", 0.138, 0.7119, 0.6578], ["C", "2i", 0.1446, 0.9848, 0.6498], ["C", "2i", 0.2142, 0.7414, 0.5423], ["C", "2i", 0.2209, 0.0117, 0.5342], ["C", "2i", 0.2332, 0.9603, 0.0118], ["C", "2i", 0.2477, 0.1736, 0.4625], ["C", "2i", 0.2578, 0.8875, 0.4799], ["C", "2i", 0.2802, 0.8178, 0.1063], ["C", "2i", 0.3231, 0.9809, 0.9013], ["C", "2i", 0.4168, 0.6956, 0.0922], ["C", "2i", 0.4598, 0.8623, 0.8842], ["C", "2i", 0.4703, 0.5433, 0.1954], ["C", "2i", 0.5051, 0.7208, 0.9807], ["H", "2i", 0.0571, 0.3195, 0.0209], ["H", "2i", 0.1058, 0.3709, 0.1577], ["H", "2i", 0.1199, 0.58, 0.9081], ["H", "2i", 0.1055, 0.5952, 0.7027], ["H", "2i", 0.1284, 0.0545, 0.0236], ["H", "2i", 0.2112, 0.8011, 0.1927], ["H", "2i", 0.1885, 0.2705, 0.5012], ["H", "2i", 0.3158, 0.9098, 0.3897], ["H", "2i", 0.3555, 0.4845, 0.2264], ["H", "2i", 0.3878, 0.3725, 0.0304], ["H", "2i", 0.4273, 0.5412, 0.8323], ["H", "2i", 0.471, 0.1202, 0.2021], ["H", "2i", 0.4761, 0.4325, 0.7238], ["O", "2i", 0.0246, 0.8223, 0.822], ["O", "2i", 0.0968, 0.1071, 0.7033], ["O", "2i", 0.1574, 0.2818, 0.8181], ["O", "2i", 0.3238, 0.202, 0.3651], ["O", "2i", 0.4004, 0.1787, 0.6953], ["S", "2i", 0.2552, 0.1539, 0.7774], ["Br", "2i", 0.2486, 0.5753, 0.4668]], "relaxed_in": "r²SCAN+rVV10", "starting_structure": "a measured one from the Crystallography Open Database"}, "ground_state": {"method": "r²SCAN+rVV10", "program": "dft", "energy_above_hull_meV_per_atom": 276, "magnetic_order": "none"}, "notes_on_the_results": {"notes": ["Without the coupling, neither edge is a threefold level that lies clear of the other bands, so no split-off energy is given.", "The remaining notes are on the crystal's structure and ground state.", "Its volume ends 6% smaller than in the measured structure from which it began. The calculation leaves out thermal and zero-point expansion."]}, "run_times": {"this_property": ["r²SCAN single point, 2 runs (70 atoms): 17 s (18 k-points) and 41 s (60 k-points) on 16 vCPUs (Intel Xeon).", "r²SCAN single point with band energies, 2 runs (70 atoms, 18 k-points): 27 s (bands at 22 k-points) and 48 s (bands at 69 k-points) on 16 vCPUs (Intel Xeon).", "r²SCAN+SOC single point with band energies (70 atoms, 18 k-points, with a search for the band edges over many further k-points): 55 s on 16 vCPUs (Intel Xeon).", "Together these used 50 vCPU-minutes."]}}